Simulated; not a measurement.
{"formula": "MgV2O5", "space_group": "Cmcm", "property": "effective masses", "method": {"name": "r²SCAN+U without spin–orbit coupling or phonons, as the bare bands' conductivity masses, averaged over each edge's carriers at 300 K", "program": "The DFT code and BoltzTraP2 26.3.1"}, "notes": ["A carrier's mass is the harmonic mean over directions.", "The distance to the next band is the least at one k-point, among the states within 0.1 eV of the edge.", "The moments are held in their order, which a real crystal may have lost at 300 K. Another order, even of nearly the same energy, can halve or double a heavy mass.", "Values are capped at 50 mₑ. A heavier mass is only rough, and the interpolation's noise can make it far too light.", "These masses can depend strongly on the U, and with the same U two codes differed by a quarter in one of our tests. Real carriers in such a crystal may hop as small polarons, which are left out.", "The remaining notes are on the crystal's structure and ground state.", "r²SCAN+U can choose the wrong magnetic order, or give one to a crystal that really has none.", "A U can give moments to a compound with one d electron that really has none, as it does the metal SrVO₃, and VO₂, whose ions really pair."], "caution": "Some of these results are doubtful; see the notes after them.", "values": {"electron_mass_mₑ": 5.7, "electron_masses_by_direction_mₑ": {"along a": 2.9, "along b": 11, "along c": 11}, "electron_density_of_states_mass_mₑ": 8.6, "effective_density_of_conduction_states_at_300_K_per_cm3": 6.3e+20, "distance_to_the_next_conduction_band_of_its_spin_eV": 0.0, "hole_mass_mₑ": 11, "hole_masses_by_direction_mₑ": {"along a": 3.9, "along c": "over 50", "along b": "over 50"}, "hole_density_of_states_mass_mₑ": 19, "effective_density_of_valence_states_at_300_K_per_cm3": 2e+21, "distance_to_the_next_valence_band_of_its_spin_eV": 0.0}, "structure": {"cell": {"a": 3.672, "b": 9.989, "c": 11.024}, "sites": [["Mg", "4c", 0, 0.1111, 0.25], ["V", "8f", 0, 0.1999, 0.5972], ["O", "4c", 0, 0.6981, 0.25], ["O", "8f", 0, 0.041, 0.6274], ["O", "8f", 0, 0.2361, 0.0779]], "relaxed_in": "r²SCAN+U (U = 1 eV on V)", "starting_structure": "a calculated one from the Materials Project"}, "ground_state": {"method": "r²SCAN+U", "program": "dft", "energy_above_hull_meV_per_atom": 20, "magnetic_order": "antiferromagnetic"}, "notes_on_the_results": {"notes": ["Holes: 3.91 mₑ along a, 110 along c and 290 along b, with a harmonic mean of 11.2. Their density-of-states mass, with all bands and valleys, is 18.6 mₑ. At the edge's own wavevector, the next band of its spin lies 0.02 eV lower. Among the states within 0.1 eV of the edge, that vertical distance falls to zero.", "The gap of these bands, 2.25 eV, is well under HSE06's, 3.83, but HSE06 can overstate the gaps of such compounds, so either may be the nearer.", "The magnetic cell is twice as large as the crystal's primitive cell. That folds the bands, so the next band can be the same one, brought from another wavevector."], "on_the_method": {"known_error": "We have no test on magnets or on bands as narrow as its electrons' and holes', whose masses depend strongly on the functional and the U, and whose real carriers often hop as small polarons."}}, "run_times": {"this_property": ["r²SCAN+U single point with band energies, 6 runs (32 atoms, 96 k-points, spin-polarised): from 19 s (bands at 2 k-points) to 5.4 min (bands at 320 k-points) on 16 vCPUs, summing to 14 min.", "BoltzTraP2, band interpolation and Boltzmann transport (32 atoms, 24 bands, 556 irreducible k-points): 9 s on 4 vCPUs (AMD EPYC).", "Together these used 3.6 vCPU-hours."]}}